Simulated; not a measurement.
{"formula": "CuNbO3", "space_group": "C2/m", "property": "point defect", "of": {"defect": "Cu vacancy", "site": ["Cu", "4g", 0, 0.1536, 0]}, "method": {"name": "HSE06 supercell at one k-point, with the atoms held where r²SCAN left them after a search in PBEsol, and corrected for its size", "program": "VASP 6.6.1, with our DFT code for the band gap and the permittivities, and pydefect 0.10.1 for the correction", "known_error": "This sort of defect wasn't checked systematically, but donors' levels deeper than 0.1 eV were 0.3 eV from measured ones on average, and anion vacancies' 0.5 eV; it binds localised holes less deeply than our study in r²SCAN, by up to 2 eV in the widest gaps."}, "notes": ["The remaining notes are on the crystal's structure and ground state.", "r²SCAN binds monovalent Cu in oxides too weakly against divalent Cu and the metal, by about 0.1 eV for each Cu atom in our test against measurement. So it makes Cu₂O unstable against CuO and Cu, though the real one is stable.", "r²SCAN puts Cu's and Ag's filled d levels too high, so such a compound's gap is typically 0.8 to 1.5 eV too narrow, and can close."], "structure": {"cell": {"a": 9.545, "b": 8.549, "c": 6.746, "beta": 90.47}, "sites": [["Cu", "4g", 0, 0.1536, 0], ["Cu", "4i", 0.2184, 0, 0.2057], ["Nb", "4h", 0, 0.2015, 0.5], ["Nb", "4i", 0.2519, 0, 0.7297], ["O", "4i", 0.1287, 0, 0.4435], ["O", "4i", 0.3161, 0, 0.9803], ["O", "8j", 0.0956, 0.1636, 0.761], ["O", "8j", 0.131, 0.3381, 0.3913]], "relaxed_in": "r²SCAN", "starting_structure": "a measured one from the Crystallography Open Database"}, "values": {"host_band_gap_eV": 2.21, "stable_charges": [0, -1], "further_charges_may_be_stable": true, "transition_levels": [{"charges": "0/-1", "above_valence_band_eV": 0.46, "below_conduction_band_eV": 1.75}]}, "ground_state": {"method": "r²SCAN", "program": "our DFT code", "energy_above_hull_meV_per_atom": 32, "magnetic_order": "none"}, "notes_on_the_results": {"notes": ["Charges from +1 to −1 were calculated, in a supercell of 80 atoms whose images lie 10.9 Å apart. There, at one mean-value k-point, away from Γ, VASP relaxed 13 defect structures with PBEsol, and then, with r²SCAN, the best at each charge that the defect held. A relaxation stops, often at its first step in the second functional, once it is predicted to gain under 4 meV more in the first or 8 meV in the second, and that gain is counted. One that runs out of steps may have up to 50 meV left. The size correction (after Kumagai and Oba) uses a static permittivity of 10 to 26 by axis. Of two sites it is on the one that is lowest at a charge of −1, by 0.03 eV in PBEsol. Its other charges were started only there, and on another site its levels may differ.", "VASP then ran HSE06 on two of the defect's structures and on the perfect cell, with the atoms held. Those are the states that were stable in r²SCAN or might become so, and the hybrid hasn't tested any other charge. The valence-band top is the perfect cell's highest level, moved by r²SCAN's step from its k-point to the true top, and the gap of 2.2 eV is HSE06's by our DFT code.", "As the Fermi level rises through the gap, the defect's charge goes from 0 to −1. (0/−1) lies 0.46 eV above the valence-band top and 1.75 eV below the conduction-band bottom. No positive state was found to be stable in the gap (but no starting structure put a second hole into the first one's distortion).", "Counting from the valence-band top, the study from r²SCAN's energies, in the same gap, has (0/−1) at 0.51 eV. That study's energy at a charge of 0 isn't plain r²SCAN's, whose self-interaction tends to spread a carrier. The trapped hole's energy is taken from its orbital, as calculated in the same structure without that carrier.", "At a charge of −1, its 2 nearest O (at first 1.86 Å away) move about 0.05 Å outwards. At a charge of 0, with one unpaired electron and 87% of the atoms' spin on three Cu, its 2 nearest O (at first 1.86 Å away) move about 0.05 Å outwards.", "With self-interaction taken out, the study in r²SCAN traps a hole 0.51 eV from the valence-band top, at a charge of 0. Methods can differ by half an eV or more on such a carrier, even on one structure."]}, "run_times": {"this_property": ["Our DFT code, r²SCAN single point (20 atoms, 36 k-points): 9 s on 4 vCPUs (AMD EPYC).", "Our DFT code, HSE06 single point with band energies (20 atoms, 75 k-points, bands at 5 k-points): 4.6 min on 16 vCPUs (AMD EPYC).", "Our DFT code, r²SCAN single point with band energies (20 atoms, 72 k-points, bands at 4 k-points): 12 s on 4 vCPUs (AMD EPYC).", "Our DFT code, r²SCAN DFPT Γ-point phonons, permittivity and Born charges with their ground state (20 atoms, 96 k-points, further k-points of its own for the field's response): 1.8 min on 16 vCPUs (AMD EPYC).", "pydefect, finite-size charge corrections, 16 runs: 1 to 4 s each on 4 vCPUs (AMD EPYC), summing to 37 s.", "Its runs, timed or not, include those on the perfect crystal, and the semilocal search for the defect's structures."]}}